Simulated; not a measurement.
{"material": "Pd(111) on KBr(001) (rock salt structure)", "family": "metal films on oxides and halides", "design": {"metal": "Pd(111)", "substrate": "KBr(001)"}, "interface": "Pd(111) on KBr(001) (rock salt structure)", "metal_structure": "fcc", "model": "A clean film on a clean face, at 0 K. It is strained to a common cell with at least six of its atoms to a layer, and never to a smaller one or a multiple of that, even where the two lattices match, so it usually meets the face at many different sites. The work of adhesion is the work to part them, or twice the metal's surface energy if that is less. The contact angle follows from it by the Young–Dupré equation.", "method": "r²SCAN+rVV10 with PAW at 450 eV, in the DFT code. The learned potential PET-MAD searched for the face's reconstruction and the film's placing, and DFT relaxed the lowest that it found, with the ceramic's lower half held and the film's outer layers rigid. There is no dipole correction. Each material's crystal and surface energy, and an insulator's band edges, were calculated once beforehand, and aren't among this design's timed runs.", "check_against_measurements": {"summary": "The work of adhesion was compared with published wetting, mostly read at second hand (Harding 1970, Ogino 1973, Li 1992, Gladkikh 2015, and others). Nearly all is of liquid drops, whose works were divided by 0.78, the median ratio of the liquids' measured tensions to the calculated surface energies. On 46 pairs, changes were 0.73 J/m² off, against 0.84 for predicting none, but changes of substrate alone were no better than predicting none, and Fe, Co and Ni on silica came out about 1 J/m² too low. So the least change is supported only for a change of metal. A single contact angle, fitted to all pairs, does better, at 0.60. Pairs that reacted in the laboratory were left out, though some are allowed here, such as Ti on MgO. The angle was not scored, and the height and the barrier are unchecked. Three pairs that were found later, on Y₂O₃ and BaTiO₃, were missed by 0.4 to 0.6 J/m², and leave those figures nearly as they are. Only 16 of the listed crystals were compared, so the rest are unchecked, as are films of Sb, Bi and compounds.", "properties": {"work of adhesion": {"bar": "missed, with an error in a change of 0.73 J/m² where at most 0.45 was allowed, and 73% of signs right where 80% were needed", "least_change_taken_as_resolved": "0.8 J/m²"}}, "failed": {"a work of adhesion's change between two substrates": "an error in a change of 0.68 J/m², against a bar of 0.45 and 0.60 for predicting no change"}}, "work_of_adhesion_J_per_m2": 0.64, "work_to_part_J_per_m2": 0.64, "work_to_part_before_sides_relax_J_per_m2": 0.68, "work_to_part_by_PET_MAD_J_per_m2": 0.29, "given_back_as_sides_relax_J_per_m2": {"film": 0.03, "ceramic": 0.01}, "contact_angle_degrees": 131, "metal_surface_energy_J_per_m2": 1.89, "ceramic_surface_energy_mean_of_both_faces_J_per_m2": 0.19, "first_layer_above_highest_ceramic_atom_angstrom": 2.78, "first_layer_to_nearest_ceramic_atom": {"Pd–Br": {"least_angstrom": 2.69, "mean_angstrom": 3.46, "film_atoms": 10, "film_atoms_near_the_least": 3, "near_means_within_angstrom": 0.35}, "Pd–K": {"least_angstrom": 3.06, "mean_angstrom": 3.6, "film_atoms": 10, "film_atoms_near_the_least": 4, "near_means_within_angstrom": 0.35}}, "in_the_top_angstrom_of_a_cell_of_the_bare_face": "1 Br and 1 K", "area_angstrom2": 64.1, "film_principal_strains": [0.0078, -0.0302], "angle_as_laid_between_film_shortest_in_plane_bond_and_face_shortest_repeat_degrees": 0.0, "k_mesh": [6, 2, 1], "electron_barrier_with_HSE06_edges_eV": 2.43, "ceramic_HSE06_gap_on_its_mesh_eV": 5.69, "barrier_range_over_the_middle_atoms_eV": 0.09, "barrier_definition": "The bulk's HSE06 conduction edge, lined up on the electrostatic potential at the slab's middle atoms, less the slab's r²SCAN+rVV10 Fermi level. The range is the span of those atoms' line-ups. That span is between single sites of a thin, relaxed slab, and isn't the mean's error. In 173 test designs the innermost atoms alone moved the mean by at most about 0.25 eV.", "bulk_HSE06_and_r2SCAN_edges_seconds_on_16_CPUs": 6, "crystals": ["KBr is indexed in Fm-3m, with a = 6.537 Å, as DFT relaxed it. It started from the Crystallography Open Database's entry 9008650, which PET-MAD relaxed first."], "structure_relaxed_by_PET_MAD": {"cell_angstrom": [[4.622, 0.0, 0.0], [0.0, 13.866, 0.0], [0.0, 0.0, 27.438]], "elements": ["Br", "Br", "Br", "K", "K", "K", "Br", "Br", "Br", "K", "K", "K", "Br", "Br", "Br", "K", "K", "K", "Pd", "Pd", "Pd", "Pd", "Pd", "Pd", "Pd", "Pd", "Pd", "Pd", "Pd", "Pd", "Pd", "Pd", "Pd", "Pd", "Pd", "Pd", "Pd", "Pd", "Pd", "Pd", "Pd", "Pd", "Pd", "Pd", "Pd", "Pd", "Pd", "Pd", "Pd", "Pd", "Pd", "Pd", "Pd", "Pd", "Pd", "Pd", "Pd", "Pd"], "positions_angstrom": [[2.312, 2.307, 5.5], [2.312, 6.929, 5.5], [2.312, 11.551, 5.5], [0.002, 13.861, 5.517], [0.002, 4.617, 5.517], [0.002, 9.239, 5.517], [0.0, 0.0, 8.8], [0.0, 4.622, 8.8], [0.0, 9.244, 8.8], [2.311, 2.311, 8.8], [2.311, 6.933, 8.8], [2.311, 11.555, 8.8], [2.321, 2.272, 12.159], [2.312, 6.907, 12.206], [2.318, 11.582, 12.202], [0.009, -0.005, 12.072], [0.004, 4.583, 12.114], [0.004, 9.236, 12.139], [6.892, 6.786, 14.972], [4.576, 5.394, 15.19], [6.892, 9.554, 15.125], [4.58, 8.168, 15.185], [6.886, 12.322, 15.002], [4.581, 10.94, 15.155], [6.887, 15.114, 15.035], [4.567, 13.718, 15.196], [6.891, 17.875, 15.109], [4.582, 16.492, 15.15], [3.946, 6.782, 17.443], [6.273, 5.403, 17.394], [3.95, 9.557, 17.446], [6.27, 8.159, 17.403], [3.949, 12.325, 17.442], [6.262, 10.948, 17.415], [3.949, 15.104, 17.443], [6.28, 13.711, 17.37], [3.949, 17.871, 17.445], [6.26, 16.483, 17.418], [5.577, 6.781, 19.692], [3.266, 5.394, 19.692], [5.577, 9.554, 19.692], [3.266, 8.167, 19.692], [5.577, 12.327, 19.692], [3.266, 10.941, 19.692], [5.577, 15.1, 19.692], [3.266, 13.714, 19.692], [5.577, 17.874, 19.692], [3.266, 16.487, 19.692], [7.118, 6.781, 21.938], [4.806, 5.394, 21.938], [7.118, 9.554, 21.938], [4.806, 8.167, 21.938], [7.118, 12.327, 21.938], [4.806, 10.941, 21.938], [7.118, 15.1, 21.938], [4.806, 13.714, 21.938], [7.118, 17.874, 21.938], [4.806, 16.487, 21.938]]}, "structure_relaxed_by_DFT": {"cell_angstrom": [[4.622, 0.0, 0.0], [0.0, 13.866, 0.0], [0.0, 0.0, 27.438]], "elements": ["Br", "Br", "Br", "K", "K", "K", "Br", "Br", "Br", "K", "K", "K", "Br", "Br", "Br", "K", "K", "K", "Pd", "Pd", "Pd", "Pd", "Pd", "Pd", "Pd", "Pd", "Pd", "Pd", "Pd", "Pd", "Pd", "Pd", "Pd", "Pd", "Pd", "Pd", "Pd", "Pd", "Pd", "Pd", "Pd", "Pd", "Pd", "Pd", "Pd", "Pd", "Pd", "Pd", "Pd", "Pd", "Pd", "Pd", "Pd", "Pd", "Pd", "Pd", "Pd", "Pd"], "positions_angstrom": [[2.312, 2.307, 5.5], [2.312, 6.929, 5.5], [2.312, 11.551, 5.5], [0.002, 13.861, 5.517], [0.002, 4.617, 5.517], [0.002, 9.239, 5.517], [0.0, 0.0, 8.8], [0.0, 4.622, 8.8], [0.0, 9.244, 8.8], [2.311, 2.311, 8.8], [2.311, 6.933, 8.8], [2.311, 11.555, 8.8], [2.318, 2.268, 12.26], [2.322, 6.916, 12.266], [2.317, 11.614, 12.289], [0.005, 0.015, 12.091], [0.014, 4.58, 12.118], [0.005, 9.268, 12.146], [6.977, 6.78, 14.95], [4.667, 5.391, 15.141], [6.98, 9.546, 15.099], [4.669, 8.162, 15.137], [6.975, 12.309, 14.951], [4.669, 10.93, 15.11], [6.975, 15.11, 14.989], [4.66, 13.71, 15.149], [6.98, 17.873, 15.079], [4.668, 16.488, 15.1], [3.927, 6.779, 17.37], [6.265, 5.402, 17.35], [3.95, 9.556, 17.385], [6.262, 8.155, 17.36], [3.936, 12.323, 17.369], [6.26, 10.952, 17.362], [3.941, 15.103, 17.372], [6.275, 13.71, 17.32], [3.948, 17.867, 17.381], [6.26, 16.477, 17.365], [5.534, 6.781, 19.628], [3.223, 5.394, 19.628], [5.534, 9.554, 19.628], [3.223, 8.167, 19.628], [5.534, 12.327, 19.628], [3.223, 10.941, 19.628], [5.534, 15.1, 19.628], [3.223, 13.714, 19.628], [5.534, 17.874, 19.628], [3.223, 16.487, 19.628], [7.074, 6.781, 21.875], [4.763, 5.394, 21.875], [7.074, 9.554, 21.875], [4.763, 8.167, 21.875], [7.074, 12.327, 21.875], [4.763, 10.941, 21.875], [7.074, 15.1, 21.875], [4.763, 13.714, 21.875], [7.074, 17.874, 21.875], [4.763, 16.487, 21.875]]}, "notes_on_the_results": {"warnings": ["The ceramic itself would cleave for less than the work of adhesion, at 0.37 J/m²."]}, "run_times": ["search of a film's placings with PET-MAD (58 atoms): 47 s on 16 vCPUs (AMD EPYC).", "r²SCAN+rVV10 relaxation of a slab, 5 runs (18 to 58 atoms): 28 to 109 s each on 16 vCPUs (AMD EPYC, Intel Xeon).", "r²SCAN+rVV10 levels of a slab (58 atoms): 48 s on 16 vCPUs (Intel Xeon)."]}